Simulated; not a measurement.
{"formula": "In3Ga4Sn2", "space_group": "P-1", "property": "orbital make-up of the electronic states", "method": {"name": "r²SCAN, with Löwdin's projections of the states", "program": "our DFT code", "known_error": "In our tests on 61 crystals, our DFT code and VASP agreed within 0.05 eV on a centre and 1 point on a share nine times in ten, but another choice of orbitals often changes a share by 10 to 60% of itself, and typically moves a centre by 0.1 eV, or by 0.3 for an early metal's d and 0.7 for a metal's p."}, "notes": ["Our DFT code projects the states on free atoms' orbitals, made orthogonal by Löwdin's method, and our own script averages over energy, so counts and shares are approximate.", "A shell's centre is the mean energy of the middle 80% of its filled states, over all its element's atoms, and its marks are the means around their 10% and 90% points. Its count includes its share of the bonds, so a formally empty shell has one too.", "Energies are from the Fermi level, and states are counted down to −17 eV. A shell may have gaps between its marks, so its centre is a mean and needn't be a level. Weight in a distant band can pull a mark far out, and the centre too.", "Densities of states are of both spins, and are converged to about 5%, except beside narrow peaks and in dips. Those at the Fermi level are averaged over about 0.1 eV, so beside a steep edge they take in its tail.", "The rest of the states lies in shells that aren't named, such as most elements' outer s, or in no orbital, as between the atoms.", "These states are calculated without spin–orbit coupling, which would split In 5p and Sn 5p.", "The remaining notes are on the crystal's structure and ground state.", "r²SCAN puts grey tin, the reference for Sn, about 0.1 eV per atom too far below white tin, the metal (against the real difference in Mehl et al., arXiv:2010.07168). So a metal's formation energy can be about 0.1 eV too high for each Sn atom, as our fit to measured intermetallics also finds, with a wide scatter. That changes its energy above the hull only where elemental Sn is a competing phase."], "caution": "The crystal's structure or ground state is in some doubt; see the notes after the results.", "values": {"filled_shells": {"In 5s": {"electrons_per_atom": 1.3, "centre_eV": -4.66, "lower_mark_eV": -8.5, "upper_mark_eV": -1.2}, "In 5p": {"electrons_per_atom": 1.7, "centre_eV": -3.59, "lower_mark_eV": -8.8, "upper_mark_eV": -0.5}, "Ga 4s": {"electrons_per_atom": 1.2, "centre_eV": -5.93, "lower_mark_eV": -9.8, "upper_mark_eV": -1.7}, "Ga 4p": {"electrons_per_atom": 2.0, "centre_eV": -3.78, "lower_mark_eV": -8.5, "upper_mark_eV": -0.7}, "Sn 5s": {"electrons_per_atom": 1.5, "centre_eV": -6.7, "lower_mark_eV": -10.1, "upper_mark_eV": -1.9}, "Sn 5p": {"electrons_per_atom": 2.3, "centre_eV": -3.28, "lower_mark_eV": -8.0, "upper_mark_eV": -0.6}}, "states_at_the_fermi_level_per_eV_per_atom": 0.38, "mean_states_per_eV_per_atom_in_ranges_from_the_fermi_level": {"−1.5 to 0 eV": 0.42, "−0.3 to 0 eV": 0.38, "0 to 0.3 eV": 0.41, "0 to 1.5 eV": 0.43}, "shares_at_the_fermi_level_percent": {"Ga 4p": 29, "In 5p": 26, "Sn 5p": 20, "In 5s": 10, "Ga 4s": 9, "Sn 5s": 5, "the rest": 2}, "states_at_the_fermi_level_per_eV_per_atom_of_its_element": {"In 5s": 0.11, "In 5p": 0.29, "Ga 4s": 0.079, "Ga 4p": 0.24, "Sn 5s": 0.081, "Sn 5p": 0.33}}, "structure": {"cell": {"a": 5.126, "b": 6.464, "c": 8.244, "alpha": 113.73, "beta": 99.34, "gamma": 111.81}, "sites": [["In", "1a", 0, 0, 0], ["In", "2i", 0.455, 1.0206, 0.783], ["Ga", "2i", 0.1325, 0.2454, 0.581], ["Ga", "2i", 0.194, 0.423, 0.938], ["Sn", "2i", 0.2463, 0.5214, 0.3699]], "relaxed_in": "r²SCAN", "starting_structure": "a calculated one from the Alexandria database"}, "ground_state": {"method": "r²SCAN", "program": "our DFT code", "energy_above_hull_meV_per_atom": 101, "magnetic_order": "none"}, "notes_on_the_results": {"notes": ["Within 1.5 eV of the Fermi level the density of states, per eV and atom and averaged over about 0.1 eV, is highest (0.48) at −0.85 eV. Within 1.5 eV of the Fermi level it is lowest (0.37) at −0.05 eV.", "The remaining notes are on the crystal's structure and ground state.", "The crystal's relaxation moved far from the starting structure.", "Started from a learned potential's guess instead, DFT relaxes the crystal into another form, with space group P-1 and 23.32 Å³ per atom, which is 4 meV per atom lower."]}, "run_times": {"this_property": ["Our DFT code, r²SCAN single point with density of states (9 atoms, 240 k-points, 1,680-point k-mesh for the density of states): 70 s on 16 vCPUs (AMD EPYC)."]}}